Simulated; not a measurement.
{"material": "amorphous Ga₄₂Si₃₀W₂₀In₈ oxide", "nominal_atomic_percent": {"Ga": 14.24, "In": 2.71, "O": 66.1, "Si": 10.17, "W": 6.78}, "how_its_cells_were_made": "The learned potential PET-MAD-S 1.6 cooled 6 melts of about 102 atoms (starting temperature 3400 to 4000 K) at 76 to 87 K/ps, with its pressure corrected to DFT's, to 45% of their starting temperature, and then to 300 K in a few ps. VASP, in r²SCAN+rVV10 without spin, then relaxed each glass's atoms and volume at 0 K. Springs kept the hot anions from pairing. So fast a quench leaves more disorder than a real glass has, and the composition may really crystallise or unmix.", "cell": "Number 6 of 6. One cell's values scatter about the glass's.", "atoms_in_the_cell": {"Ga": 14, "In": 4, "O": 65, "Si": 10, "W": 6}, "structure": {"method": "A learned potential's quench, last relaxed in r²SCAN+rVV10 by our DFT code.", "cubic_cell_side_angstrom": 10.999, "positions_angstrom": {"Ga": [[4.07, 6.59, 9.5], [7.04, 7.67, 10.25], [10.17, 0.2, 4.66], [10.14, 9.27, 9.94], [9.97, 7.79, 5.24], [3.6, 0.82, 0.62], [9.26, 1.36, 2.32], [3.04, 8.54, 0.95], [4.9, 9.75, 9.67], [3.64, 3.08, 6.59], [9.65, 3.13, 5.56], [1.98, 8.3, 4.13], [3.01, 6.43, 6.41], [9.61, 0.71, 7.64]], "In": [[5.94, 1.9, 8.12], [1.15, 6.26, 9.71], [10.71, 9.12, 2.21], [6.99, 1.0, 0.16]], "O": [[3.53, 9.37, 8.36], [2.84, 4.63, 5.94], [4.08, 2.83, 8.43], [9.01, 0.72, 0.45], [9.46, 1.89, 4.23], [10.12, 6.02, 4.76], [4.07, 2.49, 0.05], [9.64, 10.67, 3.0], [8.55, 8.23, 9.22], [6.74, 2.85, 9.9], [5.46, 0.31, 6.83], [1.86, 2.57, 7.35], [9.94, 10.6, 6.29], [2.04, 3.94, 9.66], [10.77, 2.46, 9.76], [3.53, 1.69, 5.31], [0.24, 5.0, 8.07], [8.74, 4.5, 2.96], [1.81, 1.18, 10.79], [10.49, 6.18, 10.78], [0.42, 3.69, 5.21], [7.3, 10.63, 4.99], [0.2, 8.78, 4.29], [0.67, 8.45, 9.12], [8.53, 8.33, 4.31], [6.26, 5.64, 5.13], [1.37, 10.63, 7.37], [4.5, 4.89, 10.05], [5.56, 3.36, 6.43], [7.32, 7.06, 7.02], [9.8, 7.98, 7.02], [6.89, 9.51, 2.72], [8.84, 4.16, 10.83], [6.02, 8.29, 4.99], [10.16, 10.99, 9.25], [3.07, 9.85, 4.47], [6.56, 9.3, 0.15], [10.96, 1.81, 1.58], [6.96, 5.77, 9.4], [1.75, 8.53, 2.25], [9.81, 6.83, 2.27], [2.32, 6.46, 4.41], [4.69, 6.91, 6.78], [9.53, 8.53, 0.54], [7.83, 6.56, 0.54], [6.48, 3.45, 3.92], [5.79, 0.34, 9.57], [0.99, 0.72, 4.4], [2.65, 3.52, 3.46], [8.12, 3.94, 6.0], [7.67, 2.25, 1.96], [7.5, 9.57, 7.37], [2.79, 7.11, 10.82], [1.98, 8.1, 6.25], [5.41, 0.22, 1.37], [2.63, 6.57, 8.28], [0.43, 4.93, 2.85], [6.51, 4.46, 1.41], [3.0, 0.83, 2.42], [3.48, 10.07, 10.9], [7.82, 1.11, 7.29], [4.6, 8.58, 1.89], [5.34, 7.9, 9.5], [10.21, 2.46, 7.27], [0.3, 10.18, 0.35]], "Si": [[9.41, 6.9, 0.69], [6.07, 7.0, 5.98], [6.96, 10.87, 6.56], [9.95, 5.54, 3.25], [8.32, 8.19, 7.58], [6.62, 4.09, 5.42], [7.34, 3.7, 2.6], [3.65, 3.51, 9.87], [7.19, 9.17, 4.25], [5.79, 9.61, 1.57]], "W": [[7.18, 4.5, 10.63], [0.62, 3.3, 8.35], [1.64, 4.62, 4.26], [0.05, 0.99, 10.98], [2.72, 0.58, 4.16], [1.89, 9.08, 7.82]]}}, "density": {"method": "The volume that VASP's r²SCAN+rVV10 gave after the learned potential's quench.", "known_error": "It was 4% from the measured density (root mean square) in 45 oxide glasses and dense films.", "g_per_cm3": 4.82}, "thermal_conductivity": {"method": "Calculated by the harmonic theory of Allen and Feldman, in r²SCAN+rVV10 without spin, by our plane-wave PAW DFT code. That relaxed the cell's atoms again at its volume, to 0.003 eV/Å, and found its force constants by perturbation theory, at 500 eV and Γ. They were interpolated to 4×4×4 wavevectors, with the long-ranged forces of the Born charges. A mode's diffusivity sums its couplings to the others by the heat flux, and we gave that sum's delta function a Gaussian's standard deviation of 1.2 meV, which is four spacings of the lower half of the modes. The modes have Bose–Einstein statistics, and the structure is frozen at every temperature. Anharmonicity, the long free paths of sound waves, any electrons' heat and a film's interfaces are left out.", "known_error": "It usually reads low, and it failed its check on films. For about 55 bulk oxide glasses at room temperature, it gave a median 0.8 of the measured value, and 0.65 to 1.1 for eight in ten. About a quarter of those were measured as diffusivities, which we multiplied by our own heat capacities. For 19 oxide and nitride films the median was 0.8 too, but that range was 0.5 to 1.6, and it predicted the changes between one laboratory's films no better than assuming none. In–Zn and In–Ga–Zn oxides read 0.45 to 0.75, and no oxide of Hf or Zr could be checked. Other temperatures are nearly unchecked, and the cold values can be much lower still, as Si₃N₄'s was at 100 K.", "at_300_k_w_per_m_k": 0.621, "along_x_y_and_z_at_300_k_w_per_m_k": [0.576, 0.622, 0.666], "by_temperature_w_per_m_k": {"100 K": 0.36, "150 K": 0.469, "200 K": 0.539, "250 K": 0.587, "300 K": 0.621, "400 K": 0.667, "500 K": 0.694, "600 K": 0.711}}, "dielectric_response": {"method": "Perturbation theory in r²SCAN+rVV10 by our DFT code, on a shifted 2×2×2 mesh, with the ions' part from the harmonic modes at Γ. One soft mode can dominate that part in a cell.", "known_error": "These weren't themselves checked against measurements. In 356 oxide cells both constants were a median 2% above those of a method in VASP, whose static constant erred by about 25% against measured oxides. That one was 1.6 to 1.8 times too high for five of nine films with much La or Zr, and only 0.4 to 0.6 of the four highest measured constants, those of Nb₂O₅, SrTa₂O₆, LaLuO₃ and a bismuth borate.", "electronic_dielectric_constant": 3.16, "static_dielectric_constant": 9.26, "mean_born_charges_e": {"Ga": 3.09, "In": 3.3, "O": -1.82, "Si": 3.36, "W": 4.75}}, "run_times": ["r²SCAN+rVV10 relaxation, perturbation theory with a field and Allen–Feldman sums in our DFT code (99 atoms): 444 s on 16 vCPUs (AMD EPYC)."]}